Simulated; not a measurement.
{"material": "Ta on GaAs(110)", "family": "semiconductors under one contact", "design": {"semiconductor": "GaAs", "face": "(110)", "contact": "Ta"}, "name": "Ta on GaAs(110)", "semiconductor": "GaAs", "semiconductor_face": "(110)", "contact": "Ta", "contact_structure": "bcc", "contact_space_group": "Im-3m", "spin": "none, so any magnetic order is left out", "terminating_element": null, "segregated_element": null, "method": "Periodic cells of alternating semiconductor and contact, each with two interfaces and its own orientation of the contact, which takes the strain. The learned potential PET-MAD chose each cell's endings and arrangement. Our DFT code then relaxed all but the semiconductor's middle in r²SCAN (PAW, 480 eV). A barrier joins r²SCAN's Fermi level to the bulk's HSE06 band edges through the electrostatic potential in that middle, with spin–orbit coupling in the valence edge. It and the interface energy are means of the cell's two interfaces. The interface energy is against the bulk semiconductor and the strained contact, whose strain energy is the learned potential's, at the chemical potentials given, which are in the middle of any range that is left free, and against the pure element for any added atoms. That with no reservoir has each cell at the potentials that favour it least, of those that the two crystals allow. A relaxation has settled once its forces are under 0.12 eV/Å and the next step promises under 0.03 eV, or once they are under 0.35 eV/Å and two steps have gained under 0.03 eV.", "check_against_measurements": {"summary": "The calculated electron barriers were compared with 84 published values, for cleanly laid metals and a few silicides on 16 semiconductors, and their difference between two semiconductors under one contact was 0.42 eV off (root mean square), or 0.38 eV without two partly finished cases. Diamond, SiC, GaN and ZnO were then set aside, as their barriers had been 0.6 to 1.2 eV off in separate checks of changing the contact, and on the other eleven it was 0.30 eV off, against 0.58 eV for predicting none, with barriers that were 0.16 eV too low on average, and nearly 0.4 eV on ZnS, ZnTe and CdTe. The difference between two contacts on one III–V crystal was worse than predicting none, and so was that between two nitrides or other such compounds on Si or Ge. On Ge, counting a later comparison, six of the seven contacts that were calculated under 0.35 eV measure 0.49 to 0.60. The ordered alloys, InAs, GaSb, AlSb, AlP, BP, BAs, BeTe, CdSe, the polar faces of CdS, compound contacts on any of these but Si and Ge, hole barriers, interface energies and the effect of changing the face are unchecked.", "properties": {"electron barrier": {"bar": "missed, with an error in a change of 0.42 eV, against a bar of 0.40 and 1.50 for predicting no change, once two partly finished cases are counted", "least_change_taken_as_resolved": "0.45 eV"}}, "failed": {"a barrier's change between two contacts on one III–V crystal": "an error in a change of 0.22 eV, against a bar of 0.40 and 0.17 for predicting no change", "a barrier's change between two nitrides or other such compounds on Si or Ge": "an error in a change of 0.36 eV, against a bar of 0.40 and 0.26 for predicting no change"}}, "notes": ["with one cell, the barrier is that of the arrangement found, and another search could give a different one", "arsenic's chemical potential is against its layers as r²SCAN relaxed them, which lie much further apart than in grey arsenic", "every interface is clean and at 0 K; the search lets the outer 3 to 4 Å of each crystal mix, which for a reactive metal can take up most or all of the contact, as that may be only 11 Å thick", "the search is short and can miss the lowest arrangement, and the barriers have no image lowering or band bending", "the k-mesh is shifted to leave out the zone's centre, so states at a band's very edge aren't sampled; a negative barrier means that the Fermi level lies in the band, and its size is rough", "VASP supplied the band edges' small steps from the k-mesh to the true extrema, and the spin–orbit shift"], "caution": "Some of these results are doubtful; see the notes after them.", "electron_barrier_eV": 0.84, "hole_barrier_eV": 0.39, "hse06_band_gap_eV": 1.23, "interface_energy_J_per_m2": 0.08, "interface_energy_with_no_reservoir_J_per_m2": 0.35, "values_are": "means over the cells", "cells_without_a_result": 0, "barrier_standard_error_eV": 0.14, "barrier_standard_error_is": "from the 0.14 eV by which such a contact's cells usually scatter", "chemical_potentials_against_the_elements_eV": {"Ga": -0.45, "As": -0.45, "Ta": 0.0}, "cells": [{"contact_face": "(100)", "contact_strains_percent": [5.1, -0.9], "area_angstrom2": 68.2, "formula": "As39Ga34Ta48", "electron_barrier_eV": 0.84, "hole_barrier_eV": 0.39, "interface_energy_J_per_m2": 0.08, "rough_electron_barriers_at_the_semiconductors_upper_and_lower_faces_from_the_field_in_its_middle_eV": [0.78, 0.9], "depth_of_the_deepest_atom_whose_bonding_differs_from_the_bulks_angstrom": 3.8, "k_mesh": [4, 4, 1], "largest_force_eV_per_angstrom": 0.086, "relaxation_settled": true, "thickest_mixed_layer_angstrom": 0.0, "contact_atoms": 48, "contact_atoms_over_3.6_angstrom_from_the_semiconductors": 24, "structure_from_the_learned_potential": {"lattice_angstrom": [[4.01, 5.671, 0.0], [-8.019, 5.671, 0.0], [-1.347, 0.619, 36.818]], "species": ["Ta", "Ta", "Ta", "Ta", "Ta", "Ta", "Ta", "Ta", "Ta", "Ta", "Ta", "Ta", "Ta", "Ta", "Ta", "Ta", "Ta", "Ta", "As", "As", "As", "As", "As", "As", "Ga", "Ga", "Ga", "Ga", "Ga", "Ga", "As", "As", "As", "Ga", "As", "Ga", "As", "Ga", "As", "Ga", "As", "Ga", "As", "Ga", "As", "Ga", "As", "Ga", "As", "Ga", "As", "Ga", "As", "Ga", "As", "Ga", "As", "Ga", "As", "Ga", "As", "Ga", "As", "Ga", "As", "Ga", "As", "Ga", "As", "Ga", "As", "Ga", "As", "Ga", "As", "As", "As", "As", "Ga", "Ga", "Ga", "Ga", "Ga", "Ga", "Ga", "As", "As", "As", "As", "As", "As", "Ta", "Ta", "Ta", "Ta", "Ta", "Ta", "Ta", "Ta", "Ta", "Ta", "Ta", "Ta", "Ta", "Ta", "Ta", "Ta", "Ta", "Ta", "Ta", "Ta", "Ta", "Ta", "Ta", "Ta", "Ta", "Ta", "Ta", "Ta", "Ta", "Ta"], "cartesian_positions_angstrom": [[1.508, 7.024, -15.832], [-3.827, 10.81, -15.829], [-0.491, 4.198, -15.832], [-5.84, 7.965, -15.826], [-1.164, 8.914, -15.821], [-3.165, 6.083, -15.821], [-2.829, 3.723, -14.259], [-0.151, 1.829, -14.259], [-3.495, 8.437, -14.247], [1.843, 4.672, -14.251], [-0.827, 6.555, -14.24], [-5.508, 5.615, -14.242], [-5.835, 7.985, -12.615], [-3.834, 10.811, -12.621], [1.525, 7.039, -12.614], [-0.492, 4.182, -12.594], [-1.152, 8.922, -12.569], [-3.162, 6.076, -12.512], [-3.524, 8.482, -11.491], [-2.819, 3.706, -11.484], [1.872, 4.669, -11.471], [-0.177, 1.833, -11.463], [-0.801, 6.555, -11.46], [-5.499, 5.593, -11.442], [-2.83, 6.613, -9.622], [0.942, 6.256, -9.46], [-6.906, 6.427, -9.43], [-2.215, 2.774, -8.093], [-2.059, 8.538, -8.019], [-6.108, 8.504, -8.047], [-4.009, 10.068, -8.143], [-4.046, 4.415, -8.161], [-0.072, 4.306, -8.121], [-4.01, 5.671, -6.015], [-2.005, 7.088, -6.015], [0.0, 0.0, -6.015], [-6.015, 7.088, -6.015], [0.0, 5.671, -6.015], [-2.005, 1.418, -6.015], [-2.005, 8.506, -4.01], [-4.01, 4.253, -4.01], [2.005, 2.835, -4.01], [-4.01, 9.924, -4.01], [-2.005, 2.835, -4.01], [0.0, 4.253, -4.01], [-4.01, 5.671, -2.005], [-2.005, 7.088, -2.005], [0.0, 0.0, -2.005], [-6.015, 7.088, -2.005], [0.0, 5.671, -2.005], [-2.005, 1.418, -2.005], [-2.005, 8.506, 0.0], [-4.01, 4.253, 0.0], [2.005, 2.835, 0.0], [-4.01, 9.924, 0.0], [-2.005, 2.835, 0.0], [0.0, 4.253, 0.0], [-4.01, 5.671, 2.005], [-2.005, 7.088, 2.005], [0.0, 0.0, 2.005], [-6.015, 7.088, 2.005], [0.0, 5.671, 2.005], [-2.005, 1.418, 2.005], [-2.005, 8.506, 4.01], [-4.01, 4.253, 4.01], [2.005, 2.835, 4.01], [-4.01, 9.924, 4.01], [-2.005, 2.835, 4.01], [0.0, 4.253, 4.01], [-4.01, 5.671, 6.015], [-2.005, 7.088, 6.015], [0.0, 0.0, 6.015], [-6.015, 7.088, 6.015], [0.0, 5.671, 6.015], [-2.005, 1.418, 6.015], [-4.119, 4.393, 8.207], [-3.978, 9.898, 7.955], [0.0, 4.465, 8.199], [-1.959, 8.433, 7.954], [1.935, 2.978, 7.926], [-2.087, 2.87, 8.097], [-6.432, 5.12, 9.61], [1.338, 6.459, 9.615], [-2.072, 7.175, 10.137], [-5.969, 7.483, 10.03], [0.75, 2.959, 11.794], [-1.186, 0.058, 11.691], [-3.835, 1.979, 11.726], [-6.524, 3.834, 11.789], [-4.454, 6.666, 11.799], [-1.843, 4.787, 11.77], [1.138, 0.56, 12.861], [0.484, 5.287, 12.887], [-1.526, 2.43, 12.913], [3.15, 3.392, 12.871], [-2.155, 7.166, 12.872], [-4.167, 4.321, 12.893], [0.833, 2.902, 14.55], [-1.177, 0.071, 14.517], [-3.848, 1.966, 14.546], [-1.841, 4.798, 14.559], [-6.531, 3.873, 14.543], [-4.534, 6.701, 14.552], [-1.513, 2.43, 16.123], [3.166, 3.388, 16.117], [-4.187, 4.332, 16.124], [0.502, 5.278, 16.123], [-2.179, 7.171, 16.13], [1.16, 0.548, 16.122], [-1.172, 0.078, 17.752], [-6.522, 3.861, 17.747], [-3.85, 1.97, 17.752], [0.832, 2.913, 17.75], [-4.516, 6.697, 17.745], [-1.842, 4.808, 17.752], [0.5, 5.279, 19.362], [3.173, 3.388, 19.366], [-2.179, 7.173, 19.366], [-1.507, 2.445, 19.359], [1.17, 0.553, 19.366], [-4.182, 4.339, 19.365]]}, "structure_relaxed_in_r2scan": {"lattice_angstrom": [[4.01, 5.671, 0.0], [-8.019, 5.671, 0.0], [-1.372, 0.575, 36.736]], "species": ["Ta", "Ta", "Ta", "Ta", "Ta", "Ta", "Ta", "Ta", "Ta", "Ta", "Ta", "Ta", "Ta", "Ta", "Ta", "Ta", "Ta", "Ta", "As", "As", "As", "As", "As", "As", "Ga", "Ga", "Ga", "Ga", "Ga", "Ga", "As", "As", "As", "Ga", "As", "Ga", "As", "Ga", "As", "Ga", "As", "Ga", "As", "Ga", "As", "Ga", "As", "Ga", "As", "Ga", "As", "Ga", "As", "Ga", "As", "Ga", "As", "Ga", "As", "Ga", "As", "Ga", "As", "Ga", "As", "Ga", "As", "Ga", "As", "Ga", "As", "Ga", "As", "Ga", "As", "As", "As", "As", "Ga", "Ga", "Ga", "Ga", "Ga", "Ga", "Ga", "As", "As", "As", "As", "As", "As", "Ta", "Ta", "Ta", "Ta", "Ta", "Ta", "Ta", "Ta", "Ta", "Ta", "Ta", "Ta", "Ta", "Ta", "Ta", "Ta", "Ta", "Ta", "Ta", "Ta", "Ta", "Ta", "Ta", "Ta", "Ta", "Ta", "Ta", "Ta", "Ta", "Ta"], "cartesian_positions_angstrom": [[1.516, 7.047, -15.816], [-3.829, 10.822, -15.819], [-0.477, 4.208, -15.818], [-5.841, 8.002, -15.809], [-1.152, 8.931, -15.796], [-3.153, 6.097, -15.79], [-2.822, 3.74, -14.243], [-0.148, 1.848, -14.238], [-3.486, 8.462, -14.247], [1.852, 4.693, -14.232], [-0.818, 6.579, -14.227], [-5.503, 5.625, -14.238], [-5.833, 7.998, -12.605], [-3.828, 10.842, -12.622], [1.53, 7.052, -12.616], [-0.485, 4.214, -12.576], [-1.151, 8.938, -12.564], [-3.161, 6.099, -12.502], [-3.509, 8.507, -11.464], [-2.818, 3.717, -11.444], [1.876, 4.682, -11.425], [-0.167, 1.861, -11.427], [-0.812, 6.593, -11.412], [-5.49, 5.611, -11.419], [-2.956, 6.474, -9.642], [0.962, 6.264, -9.472], [-6.891, 6.438, -9.443], [-2.205, 2.81, -8.07], [-2.116, 8.455, -8.111], [-6.114, 8.512, -8.069], [-4.016, 10.066, -8.156], [-4.084, 4.367, -8.166], [-0.073, 4.306, -8.126], [-4.01, 5.671, -6.015], [-2.005, 7.088, -6.015], [0.0, 0.0, -6.015], [-6.015, 7.088, -6.015], [0.0, 5.671, -6.015], [-2.005, 1.418, -6.015], [-2.005, 8.506, -4.01], [-4.01, 4.253, -4.01], [2.005, 2.835, -4.01], [-4.01, 9.924, -4.01], [-2.005, 2.835, -4.01], [0.0, 4.253, -4.01], [-4.01, 5.671, -2.005], [-2.005, 7.088, -2.005], [0.0, 0.0, -2.005], [-6.015, 7.088, -2.005], [0.0, 5.671, -2.005], [-2.005, 1.418, -2.005], [-2.005, 8.506, 0.0], [-4.01, 4.253, 0.0], [2.005, 2.835, 0.0], [-4.01, 9.924, 0.0], [-2.005, 2.835, 0.0], [0.0, 4.253, 0.0], [-4.01, 5.671, 2.005], [-2.005, 7.088, 2.005], [0.0, 0.0, 2.005], [-6.015, 7.088, 2.005], [0.0, 5.671, 2.005], [-2.005, 1.418, 2.005], [-2.005, 8.506, 4.01], [-4.01, 4.253, 4.01], [2.005, 2.835, 4.01], [-4.01, 9.924, 4.01], [-2.005, 2.835, 4.01], [0.0, 4.253, 4.01], [-4.01, 5.671, 6.015], [-2.005, 7.088, 6.015], [0.0, 0.0, 6.015], [-6.015, 7.088, 6.015], [0.0, 5.671, 6.015], [-2.005, 1.418, 6.015], [-4.013, 4.47, 8.219], [-3.943, 9.824, 7.92], [0.034, 4.444, 8.188], [-1.827, 8.515, 7.97], [1.962, 2.946, 7.929], [-2.098, 2.959, 8.015], [-7.466, 5.309, 9.966], [1.218, 6.536, 9.536], [-2.087, 7.26, 10.15], [-6.042, 7.323, 9.983], [0.741, 2.924, 11.763], [-1.277, 0.04, 11.684], [-3.876, 1.928, 11.714], [-6.52, 3.795, 11.75], [-4.483, 6.606, 11.734], [-1.862, 4.73, 11.71], [1.123, 0.53, 12.867], [0.444, 5.238, 12.896], [-1.543, 2.392, 12.918], [3.126, 3.338, 12.898], [-2.198, 7.099, 12.866], [-4.194, 4.283, 12.874], [0.802, 2.868, 14.542], [-1.199, 0.04, 14.512], [-3.873, 1.929, 14.543], [-1.874, 4.753, 14.551], [-6.549, 3.834, 14.527], [-4.562, 6.654, 14.535], [-1.532, 2.406, 16.114], [3.144, 3.361, 16.093], [-4.213, 4.299, 16.096], [0.478, 5.237, 16.119], [-2.205, 7.137, 16.093], [1.139, 0.514, 16.105], [-1.186, 0.051, 17.737], [-6.544, 3.826, 17.703], [-3.886, 1.929, 17.714], [0.816, 2.874, 17.735], [-4.542, 6.673, 17.692], [-1.857, 4.796, 17.725], [0.482, 5.271, 19.306], [3.161, 3.348, 19.331], [-2.203, 7.138, 19.341], [-1.539, 2.406, 19.294], [1.154, 0.528, 19.325], [-4.199, 4.321, 19.329]]}}], "notes_on_the_results": {"notes": ["in cell 1 the two interfaces together are rich in the semiconductor's anions, as the search could choose among a face's endings and add atoms; a real contact with fewer to draw on could have another barrier", "the search could add or remove atoms at the chemical potentials given, as if from a reservoir, and the interface energy includes what that gained; had the two crystals been their only source, with pure elements left over, the same cells would give 0.35 J/m², or less if those elements reacted in turn", "the calculated gap is 0.2 to 0.4 eV narrower than the measured one"]}, "run_times": ["structure search with the learned potential PET-MAD, 4 runs (85 to 128 atoms): 421 to 461 s each on 16 vCPUs (AMD EPYC).", "r²SCAN relaxation in our DFT code (121 atoms): 208 s on 16 vCPUs (AMD EPYC).", "r²SCAN single point in our DFT code (121 atoms): 914 s on 16 vCPUs (AMD EPYC)."]}